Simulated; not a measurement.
{"formula": "ZrAl2", "space_group": "P6_3/mmc", "property": "surface energy and work function", "of": {"face": "(1 0 -1 1)", "terminations": ["half a plane of Zr, with 2 Al at 0.62 Å beneath it as cut", "half a plane of Zr, with ZrAl at 0.70 Å beneath it as cut"]}, "method": {"name": "r²SCAN on a slab", "program": "dft", "known_error": "In our r²SCAN tests, work functions were 0.2 eV too low on average and up to 0.7 (37 faces of 16 crystals), and five elements' mean surface energies within 21% of measurement; compounds' are untested."}, "notes": ["The surface stress is rough: in our test on one face of a metal, it went from 0.8 to 1.9 N/m with the mesh and the thickness.", "The cut leaves half of one plane on each side, and a face that ends in a whole plane can have very different values.", "The slab's two sides differ, so its energy and stress are their means, and any pair of numbers is in the order of the terminations.", "The slab is bare and stoichiometric. A learned potential (PET-OMat) chose its cut and starting positions, from which r²SCAN relaxed it, with its middle held. A reconstruction may have been missed, and no other thickness was tried."], "caution": "The crystal's structure or ground state is in some doubt; see the notes after the results.", "structure": {"cell": {"a": 5.283, "c": 8.728}, "sites": [["Zr", "4f", "1/3", "2/3", 0.0646], ["Al", "2a", 0, 0, 0], ["Al", "6h", 0.8292, 0.6584, 0.25]], "relaxed_in": "r²SCAN", "starting_structure": "a calculated one from the Materials Project", "slab": {"atoms": 72, "thickness_A": 12.2, "surface_cell": {"a": 10.2, "b": 10.57, "gamma": 105.0}}}, "values": {"mean_surface_energy_J_per_m2": 1.82, "work_function_eV": [3.99, 3.76], "mean_tensile_surface_stress_averaged_over_directions_N_per_m": 2.1, "outer_atoms_move_out_from_slab_middle_A": [{"Zr": -0.2}, {"Zr": -0.21}]}, "ground_state": {"method": "r²SCAN", "program": "dft", "energy_above_hull_meV_per_atom": 0, "magnetic_order": "none"}, "notes_on_the_results": {"notes": ["The cut breaks 36.5 Zr–Al (3.10 to 3.12 Å), 13.4 Al–Al (2.58 to 2.71 Å) and 5.8 Zr–Zr (3.24 to 3.25 Å) bonds per nm², for the two new faces together.", "Another cut of this face gives 1.83 J/m², as the mean of its two sides.", "Another cut of this face gives 1.89 J/m².", "The remaining notes are on the crystal's structure and ground state.", "Learned potentials relaxed some other structures of this formula and put them higher, and DFT didn't calculate them, so one may still be lower."]}, "run_times": {"this_property": ["The learned potential PET-OMat, first guess at the structure, which DFT may not use (12 atoms): 9 s on 4 vCPUs (AMD EPYC).", "The learned potential PET-OMat, screening and relaxations of candidate slabs, 3 runs (at most 112 atoms): from 57 s (1 face) to 2.6 min (12 faces) on 16 vCPUs (AMD EPYC), summing to 4.7 min.", "r²SCAN relaxation in a fixed cell, 2 runs (cell with vacuum, 5 steps): 51 s (24 atoms, 49 k-points) and 62 s (36 atoms, 35 k-points) on 4 vCPUs.", "r²SCAN relaxation in a fixed cell, 2 runs (cell with vacuum, 5 steps): 60 s (72 atoms, 14 k-points) and 61 s (36 atoms, 28 k-points) on 16 vCPUs (AMD EPYC).", "r²SCAN relaxation in a fixed cell (72 atoms, 16 k-points, cell with vacuum, 5 steps): 7 s on one H100 GPU.", "r²SCAN single point, 6 runs: from 28 s (36 atoms, 77 k-points, cell with vacuum) to 3.3 min (72 atoms, 36 k-points, cell with vacuum) on 16 vCPUs, summing to 7.6 min.", "r²SCAN single point, 4 runs: from 10 s (12 atoms, 968 k-points) to 4.7 min (24 atoms, 576 k-points) on 4 vCPUs, summing to 6.5 min.", "Together these used 4.4 vCPU-hours and 7 s of an H100.", "These runs were for 5 cuts of its faces together."]}}